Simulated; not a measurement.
{"formula": "MnRu5", "space_group": "P-62m", "property": "relaxed structure and formation energy", "method": {"name": "r²SCAN", "program": "dft", "known_error": "On magnetic metals in our tests, it missed measured formation enthalpies by 0.08 eV per atom and volumes by 2% on average. Its competing phases and elements may have used any of our builds. Put on one zero, their energies agreed within 0.13 meV per atom in nine of ten, but about one magnetic run in fifty ended in another state."}, "notes": ["A learned potential took the relaxation's first steps, and DFT finished it. No distortion of lower symmetry was looked for, except any that an order of spins or orbitals brings, so the crystal may be unstable against one.", "The hull is built from a list of measured and predicted phases of these elements, in the same method. Most of those were relaxed by a learned potential and then loosely by DFT, which in a few left the potential's cell as it was.", "In our tests the cohesive energies of 22 transition metals missed by 0.4 eV per atom on average, and a compound carries its elements' errors in proportion.", "The states at the Fermi level are averaged over about 0.1 eV.", "A label such as Ru1 counts that element's sites, in the structure's order.", "The formation energy is relative to antiferromagnetic δ-Mn (lower in r²SCAN than its usual form) and hcp Ru.", "Our list of phases has no other structure of this formula, so none was compared.", "A non-collinear magnetic order, of which none was calculated, may be lower.", "r²SCAN can give a metal moments that are too large, or that the real one lacks, and can choose the wrong order."], "caution": "Some of these results are doubtful; see the notes after them.", "structure": {"cell": {"a": 4.657, "c": 4.282}, "sites": [["Mn", "1a", 0, 0, 0], ["Ru", "2c", "1/3", "2/3", 0], ["Ru", "3g", 0.3329, 0, 0.5]], "relaxed_in": "r²SCAN", "before_relaxation": {"source": "a calculated one from the Alexandria database", "space_group": "P-62m", "cell": {"a": 4.68, "c": 4.253}, "sites": [["Mn", "1a", 0, 0, 0], ["Ru", "2c", "1/3", "2/3", 0], ["Ru", "3g", 0.3267, 0, 0.5]]}}, "values": {"formation_energy_eV_per_atom": 0.005, "energy_above_hull_meV_per_atom": 46, "cohesive_energy_eV_per_atom": 5.78, "band_gap_eV": 0.0, "states_at_fermi_level_per_eV_per_atom": 0.69, "unenhanced_sommerfeld_coefficient_mJ_per_K2_per_mol_of_atoms": 1.63, "density_g_per_cm3": 11.57, "volume_Å3_per_atom": 13.4, "magnetic_order": "antiferromagnetic", "kind_of_order_is_decided_in_this_method": true, "net_moment_μB_per_formula_unit": 0.0, "dimensions_of_bonding": 3, "is_polar": false, "nearest_neighbours_Å": {"Mn–Ru": 2.64, "Ru–Ru": 2.64}, "neighbours": {"Mn": "12 Ru (6 at 2.64 and 6 at 2.69 Å) [anticuboctahedron]", "Ru1": "9 Ru (6 at 2.64 and 3 at 2.69 Å) and 3 Mn at 2.69 Å [anticuboctahedron]", "Ru2": "2 Mn at 2.64 Å and 10 Ru (4 at 2.64 and 6 at 2.69 Å) [anticuboctahedron]"}, "lowest_mixture_of_other_formulas": [{"formula": "Ru", "share_of_atoms": 0.667}, {"formula": "MnRu", "space_group": "Pm-3m", "share_of_atoms": 0.333, "formation_energy_eV_per_atom": -0.122, "structure_is_by_analogy": true}], "energy_above_that_mixture_meV_per_atom": 46}, "notes_on_the_results": {"notes": ["The relaxed crystal is itself among the listed phases, one from Alexandria.", "In its magnetic order, a distortion shifts atoms by up to 0.01 Å, which is averaged out in the structure that is given."]}, "run_times": {"relaxation_and_ground_state": ["The learned potential PET-OMat, first guess at the structure, which DFT may not use (6 atoms): 10 s on 4 vCPUs (AMD EPYC).", "r²SCAN single point, 2 runs (6 atoms, spin-polarised): 21 s (150 k-points) and 42 s (9×9×9 k-mesh, light settings) on 4 vCPUs (AMD EPYC).", "r²SCAN relaxation (6 atoms, 576 k-points, spin-polarised, 5 steps): 25 s on 4 vCPUs (AMD EPYC).", "r²SCAN relaxation, 3 runs (spin-polarised): from 14 s (6 atoms, 1,452 k-points, 4 steps) to 19 s (12 atoms, 252 k-points, 5 steps) on 16 vCPUs (AMD EPYC), summing to 51 s.", "r²SCAN single point, 6 runs (spin-polarised): from 12 s (6 atoms, 10×10×10 k-mesh, light settings) to 26 s (6 atoms, 1,452 k-points) on 4 vCPUs (AMD EPYC), summing to 96 s.", "r²SCAN single point, 4 runs (12 atoms, spin-polarised): from 13 s (450 k-points, light settings) to 32 s (540 k-points) on 16 vCPUs (AMD EPYC), summing to 78 s.", "r²SCAN single point with band energies (12 atoms, 540 k-points, bands at 254 k-points, spin-polarised): 41 s on 16 vCPUs (AMD EPYC).", "Together these used 58 vCPU-minutes."]}}